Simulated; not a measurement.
{"formula": "Zr6RuIr", "space_group": "I4/mmm", "property": "orbital make-up of the electronic states", "method": {"name": "r²SCAN, with Löwdin's projections of the states", "program": "our DFT code", "known_error": "In our tests on 61 crystals, our DFT code and VASP agreed within 0.05 eV on a centre and 1 point on a share nine times in ten, but another choice of orbitals often changes a share by 10 to 60% of itself, and typically moves a centre by 0.1 eV, or by 0.3 for an early metal's d and 0.7 for a metal's p."}, "notes": ["Our DFT code projects the states on free atoms' orbitals, made orthogonal by Löwdin's method, and our own script averages over energy, so counts and shares are approximate.", "A shell's centre is the mean energy of the middle 80% of its filled states, over all its element's atoms, and its marks are the means around their 10% and 90% points. Its count includes its share of the bonds, so a formally empty shell has one too.", "Energies are from the Fermi level, and states are counted down to −12 eV, or −17 for Zr 4d. A shell may have gaps between its marks, so its centre is a mean and needn't be a level. Weight in a distant band can pull a mark far out, and the centre too.", "Densities of states are of both spins, and are converged to about 5%, except beside narrow peaks and in dips. Those at the Fermi level are averaged over about 0.1 eV, so beside a steep edge they take in its tail.", "The rest of the states lies in shells that aren't named, such as most elements' outer s, or in no orbital, as between the atoms. Most metals' empty p shells aren't projected on, so their neighbours' counts and shares take in part of that weight.", "These states are calculated without spin–orbit coupling, which would split Ir 5d."], "values": {"filled_shells": {"Zr 4d": {"electrons_per_atom": 3.1, "centre_eV": -1.71, "lower_mark_eV": -3.9, "upper_mark_eV": -0.3}, "Ru 4d": {"electrons_per_atom": 7.4, "centre_eV": -2.57, "lower_mark_eV": -4.0, "upper_mark_eV": -1.1}, "Ir 5d": {"electrons_per_atom": 7.9, "centre_eV": -3.45, "lower_mark_eV": -4.3, "upper_mark_eV": -1.7}}, "states_at_the_fermi_level_per_eV_per_atom": 0.79, "mean_states_per_eV_per_atom_in_ranges_from_the_fermi_level": {"−1.5 to 0 eV": 1.03, "−0.3 to 0 eV": 0.97, "0 to 0.3 eV": 0.91, "0 to 1.5 eV": 0.89}, "shares_at_the_fermi_level_percent": {"Zr 4d": 66, "Ru 4d": 10, "Ir 5d": 8, "the rest": 16}, "states_at_the_fermi_level_per_eV_per_atom_of_its_element": {"Zr 4d": 0.7, "Ru 4d": 0.65, "Ir 5d": 0.5}}, "structure": {"cell": {"a": 4.651, "c": 14.941}, "sites": [["Zr", "4e", 0, 0, 0.249], ["Zr", "8g", 0, 0.5, 0.1089], ["Ru", "2a", 0, 0, 0], ["Ir", "2b", 0, 0, 0.5]], "relaxed_in": "r²SCAN", "starting_structure": "a calculated one from the Alexandria database"}, "ground_state": {"method": "r²SCAN", "program": "our DFT code", "energy_above_hull_meV_per_atom": 73, "magnetic_order": "none"}, "notes_on_the_results": {"notes": ["Within 1.5 eV of the Fermi level the density of states, per eV and atom and averaged over about 0.1 eV, is highest (1.61) at the upper end of that range. Within 1.5 eV of the Fermi level it is lowest (0.62) at +0.95 eV."]}, "run_times": {"this_property": ["Our DFT code, r²SCAN single point with density of states (8 atoms, 8×8×8 k-mesh, 15×15×15 k-mesh for the density of states): 22 s on 16 vCPUs (AMD EPYC)."]}}